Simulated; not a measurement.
{"formula": "Ge2TeSe", "space_group": "R-3m", "property": "electronic permittivity and Born charges", "method": {"name": "HSE06 perturbation theory, with the ions held, on the structure from r²SCAN", "program": "dft", "known_error": "In our tests of HSE06 on 19 crystals without moments, the electronic permittivity was typically 2% from the measured one, and at worst 35% too low."}, "notes": ["The indices and the reflectance, at normal incidence, hold well below the gap and above the vibrations, and the polarisability is by Clausius and Mossotti's relation. A single permittivity is a mean over directions, and the single index and the reflectance follow from the mean electronic permittivity. The principal indices are listed lowest first, and the birefringence is their spread.", "Tensors have x along a and y in the plane of a and b, and a Born tensor is that of the atom at its site's listed position, with a row for each direction of the field.", "The remaining notes are on the crystal's structure and ground state.", "The ground state's two gaps alone don't show whether spin–orbit coupling has inverted the bands.", "With spin–orbit coupling a gap in r²SCAN is usually too narrow, unless the bands are inverted, so it needn't be nearer the real one than the gap without."], "caution": "Some of these results are doubtful; see the notes after them.", "structure": {"cell": {"a": 4.108, "c": 20.02}, "sites": [["Ge", "6c", 0, 0, 0.2447], ["Te", "3a", 0, 0, 0], ["Se", "3b", 0, 0, 0.5]], "relaxed_in": "r²SCAN", "starting_structure": "a calculated one from the Materials Project"}, "values": {"electronic_permittivity": 46.5, "refractive_index": 6.82, "principal_refractive_indices": [6.733, 6.857, 6.857], "birefringence": 0.124, "reflectance_below_the_gap": 0.554, "electronic_polarisability_Å3_per_formula_unit": 21.8, "electronic_permittivity_tensor": [[47.0, 0, 0], [0, 47.0, 0], [0, 0, 45.3]], "born_charges_e": [{"site": "Ge", "mean": 8.18, "tensor": [[8.26, 0, 0], [0, 8.26, 0], [0, 0, 8.02]]}, {"site": "Te", "mean": -7.65, "tensor": [[-7.49, 0, 0], [0, -7.49, 0], [0, 0, -7.97]]}, {"site": "Se", "mean": -8.72, "tensor": [[-9.04, 0, 0], [0, -9.04, 0], [0, 0, -8.08]]}]}, "ground_state": {"method": "r²SCAN", "program": "dft", "energy_above_hull_meV_per_atom": 97, "magnetic_order": "none"}, "notes_on_the_results": {"notes": ["Where the gap without exact exchange is narrow or closed, as it is here, HSE06's electronic permittivity can be far off.", "Spin–orbit coupling may invert the bands, and these values, which leave it out, could then be far off.", "The structure's stability wasn't tested in HSE06. In r²SCAN a vibration at Γ is imaginary, at 124i cm⁻¹.", "The remaining notes are on the crystal's structure and ground state.", "In r²SCAN, a gap as narrow as this crystal's is often half the real one, or less."]}, "run_times": {"this_property": ["HSE06 single point (4 atoms, 108 k-points): 9 s on 16 vCPUs (AMD EPYC).", "HSE06 DFPT permittivity and Born charges with their ground state (4 atoms, 108 k-points, 4,000-point non-uniform k-mesh for the field's response in a reduced basis, 3×3×3 k-mesh for the exact exchange in that response): 7.8 min on 32 vCPUs (AMD EPYC).", "Together these used 4.2 vCPU-hours."]}}